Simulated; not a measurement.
{"formula": "Sr3Cr2O8", "space_group": "C2", "property": "the electronic and static permittivities, Born charges and optical vibrations at Γ", "method": {"name": "the dielectric response, starting from the crystal as relaxed in r²SCANh", "program": "our DFT code", "run_in": "r²SCAN+U, with HSE06's ε∞", "as_run": ["A magnet's response isn't set up here in r²SCANh, and r²SCAN gave no gap of 0.3 eV or more, so the crystal was relaxed again in r²SCAN+U, with a U of 1 eV on Cr. Its cell is then 0.6% larger, and its gap on the k-mesh is 0.50 eV."], "in_general": "Perturbation theory gives the electronic permittivity and, except in most magnets, the Born charges. Where it can't take the ground state's functional, another stands in. Harmonic vibrations give the ions' part. Against measurements, r²SCAN's electronic permittivity was typically 5% off (HSE06's 2%), at worst 31% high or 66% low, and the top frequency 3%. Across 120 crystals, r²SCAN's static permittivity was typically 4% off below 20, and 21% above. Our DFT code gives the electrons' response and force constants. A repeat uses VASP. Our own scripts take slopes where runs give only forces or Berry phases, impose symmetry and sum rules, find the modes, and apply Gonze and Lee's formulas.", "caveats": ["Our DFT code calculated the vibrations at Γ and the Born charges in r²SCAN+U, from the forces and the Berry phases with atoms moved, for the relaxed crystal, in its magnetic order. Perturbation theory here doesn't take that functional with spin, so the electronic permittivity is HSE06's, on the same structure. In our tests HSE06's electronic permittivity was 5% below the measured one in MnO, and 7 to 25% below PBEsol+U's in four oxides."]}, "notes": ["Our DFT code calculated the vibrations at Γ and the Born charges in r²SCAN+U, from the forces and the Berry phases with atoms moved, for the relaxed crystal, in its magnetic order. Perturbation theory here doesn't take that functional with spin, so the electronic permittivity is HSE06's, on the same structure. In our tests HSE06's electronic permittivity was 5% below the measured one in MnO, and 7 to 25% below PBEsol+U's in four oxides."], "caution": "Some of these results are doubtful; see the notes after them.", "structure": {"cell": {"a": 9.603, "b": 5.555, "c": 7.422, "beta": 115.39}, "sites": [["Sr", "2a", 0, 0, 0], ["Sr", "4c", 0.2029, 0.9648, 0.6096], ["Cr", "4c", 0.0942, 0.4659, 0.7829], ["O", "4c", 0.0131, 0.718, 0.2972], ["O", "4c", 0.0202, 0.2224, 0.3125], ["O", "4c", 0.1744, 0.4242, 0.0294], ["O", "4c", 0.2307, 0.4705, 0.6956]], "relaxed_in": "r²SCANh", "starting_structure": "a measured one from the Crystallography Open Database"}, "values": {"electronic_permittivity": "3.68 (in HSE06, on the structure from r²SCAN+U)", "static_permittivity": null, "refractive_index": "1.918 (in HSE06, on the structure from r²SCAN+U)", "birefringence": "0.015 (in HSE06, on the structure from r²SCAN+U)", "lowest_optical_vibration_at_Γ_in_cm⁻¹": "-24 (in r²SCAN+U)", "highest_vibration_at_Γ_without_the_longitudinal_shift_in_cm⁻¹": "874 (in r²SCAN+U)", "highest_vibration_at_Γ_with_the_longitudinal_shift_in_cm⁻¹": 965}, "notes_on_the_results": {"notes": ["A magnet's response isn't set up here in r²SCANh, and r²SCAN gave no gap of 0.3 eV or more, so the crystal was relaxed again in r²SCAN+U, with a U of 1 eV on Cr. Its cell is then 0.6% larger, and its gap on the k-mesh is 0.50 eV.", "Electronic permittivity ε∞, with the ions held: 3.66 along b, and from 3.66 to 3.72 in the plane of a and c, with a mean of 3.68. Well below the gap and above the vibrations, the mean gives a refractive index of 1.918, and the birefringence is 0.015.", "Born charges in e, as means over directions, with their range over an element's sites: Sr +2.64 to +2.86, Cr +3.57, O −2.02 to −1.86.", "The static permittivity is too unsure to count as a result. A polar vibration, at 24i cm⁻¹, is too near zero to tell whether the crystal would distort, since for such a vibration a real frequency under 32 cm⁻¹ can't be told from an imaginary one. From the electrons and the real vibrations alone, the static permittivity would be 21.0 along b, and from 10.3 to 48.0 in the plane of a and c, with a mean of 26.4.", "Optical vibrations at Γ, without the longitudinal shift, run from 24i to 874 cm⁻¹, and number 36. The lowest one's kinetic energy is 99% O, and the highest one's 71% O and 29% Cr. With the field that a long polar wave brings, the highest frequency in any direction is 965 cm⁻¹.", "By site, the lowest vibration's kinetic energy is 36% O2, 32% O4 and 32% O1.", "For comparison, the crystal was relaxed again and calculated wholly in PBEsol, with a U of 2.8 eV on Cr. Its volume there is 1.9% smaller. That gives a mean electronic permittivity of 5.52 and no firm static one, with the lowest vibration at 32i cm⁻¹."], "on_the_method": {"caveats": ["The static permittivity is too unsure to count as a result. A polar vibration, at 24i cm⁻¹, is too near zero to tell whether the crystal would distort, since for such a vibration a real frequency under 32 cm⁻¹ can't be told from an imaginary one."]}}, "run_times": {"this_calculation": ["Our DFT code, r²SCAN single point (13 atoms, 48 k-points, spin-polarised): 18 s on 4 vCPUs (AMD EPYC).", "Our DFT code, r²SCAN single point, 2 runs (13 atoms, 240 k-points, spin-polarised): 42 to 44 s each on 16 vCPUs (Intel Xeon).", "Our DFT code, r²SCAN relaxation (13 atoms, 108 k-points, spin-polarised, 7 steps): 1.8 min on 16 vCPUs (Intel Xeon).", "Our DFT code, r²SCAN+U single point, 4 runs (13 atoms, spin-polarised): from 9 s (30 k-points, light settings) to 20 s (48 k-points) on 4 vCPUs (AMD EPYC), summing to 58 s.", "Our DFT code, r²SCAN+U single point, 2 runs (13 atoms, 240 k-points, spin-polarised): 31 to 43 s each on 16 vCPUs (Intel Xeon).", "Our DFT code, r²SCAN+U search for the lowest filling of the orbitals, 2 runs (13 atoms, 16 k-points, spin-polarised, light settings): 6 to 52 s each on 4 vCPUs (AMD EPYC).", "Our DFT code, r²SCAN+U relaxation (13 atoms, 108 k-points, spin-polarised, 7 steps): 2.0 min on 16 vCPUs (Intel Xeon).", "Our DFT code, r²SCAN+U single point with band energies, 2 runs (13 atoms, 240 k-points, spin-polarised): 56 s (bands at 52 k-points) and 80 s (bands at 188 k-points) on 16 vCPUs (Intel Xeon).", "Our DFT code, r²SCAN+U finite-difference Γ-point phonons with their ground state, 2 runs (13 atoms, spin-polarised): 22 min (240 k-points) and 99 min (864 k-points) on 16 vCPUs.", "Our DFT code, r²SCAN+U single point with Berry-phase polarisation, 40 runs (13 atoms, 245 k-points, spin-polarised): 58 s to 3.2 min each on 16 vCPUs, summing to 70 min.", "Our DFT code, HSE06 single point (13 atoms, 48 k-points, spin-polarised): 2.0 min on 16 vCPUs (AMD EPYC).", "Our DFT code, HSE06 DFPT permittivity and Born charges with their ground state (13 atoms, 48 k-points, 4×4×4 k-mesh for the field's response in a reduced basis, 384-point k-mesh for the sum of the electric susceptibility, 18-point k-mesh for the exact exchange in that response, spin-polarised): 77 min on 32 vCPUs (Intel Xeon).", "Our DFT code, PBEsol+U single point, 4 runs (13 atoms, spin-polarised): from 6 s (30 k-points, light settings) to 13 s (48 k-points) on 4 vCPUs (AMD EPYC), summing to 39 s.", "Our DFT code, PBEsol+U single point, 2 runs (13 atoms, 240 k-points, spin-polarised): 13 to 63 s each on 16 vCPUs.", "Our DFT code, PBEsol+U search for the lowest filling of the orbitals, 2 runs (13 atoms, 16 k-points, spin-polarised, light settings): 5 to 71 s each on 4 vCPUs (AMD EPYC).", "Our DFT code, PBEsol+U relaxation (13 atoms, 108 k-points, spin-polarised, 10 steps): 3.0 min on 16 vCPUs (Intel Xeon).", "Our DFT code, PBEsol+U single point with band energies, 3 runs (13 atoms, 240 k-points, spin-polarised): from 39 s (bands at 52 k-points) to 53 s (bands at 189 k-points) on 16 vCPUs (Intel Xeon), summing to 2.3 min.", "Our DFT code, PBEsol+U DFPT Γ-point phonons, permittivity and Born charges with their ground state (13 atoms, 240 k-points, 288-point k-mesh for the field's response in a reduced basis, 672-point k-mesh for the sum of the electric susceptibility, spin-polarised): 33 min on 16 vCPUs (AMD EPYC).", "Together these used 106 vCPU-hours."]}}